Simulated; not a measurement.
{"formula": "Ca3Ga8Al3", "space_group": "Immm", "property": "optical response and colour of a metal", "method": {"name": "r²SCAN", "program": "dft", "known_error": "In our tests on 21 metals, its reflectance near 633 nm missed the measured one by 4 percentage points in the median, but by 19 to 28 in copper, TiN and AuAl₂, and in an earlier test by 38 in VN."}, "notes": ["The spectrum is that of independent particles, without local fields or spin–orbit coupling. The free electrons' damping isn't calculated, but taken as 0.1 eV. The transitions between bands are smeared by 0.1 eV, and their lifetimes, which would smooth peaks and dips, are left out.", "A reflectance is a flat surface's at normal incidence, and the colour is that of its mirror reflection in daylight. They and ε are means over polarisations. The film is free-standing and has that mean ε, and the sunlight is AM1.5G. The sphere is far smaller than the wavelength, and a value for a range is a mean over photon energy. The dip is the lowest clear local minimum from 390 to 750 nm, and its place is only rough.", "The lowest plasmon is taken as the first energy at which ε₁ rises through zero with an ε₂ under 2, or under 5 if that zero is sharp. The strongest peak of energy loss can lie far higher. Over 8 eV ε₁ often grazes zero, so the plasmon can be many eV wide, and another zero could have counted. Its energy hasn't been tested against measurement."], "structure": {"cell": {"a": 4.253, "b": 9.823, "c": 12.948}, "sites": [["Ca", "2a", 0, 0, 0], ["Ca", "4i", 0, 0, 0.3072], ["Ga", "8l", 0, 0.2812, 0.143], ["Ga", "8l", 0, 0.3708, 0.3399], ["Al", "2d", 0.5, 0, 0.5], ["Al", "4h", 0, 0.206, 0.5]], "relaxed_in": "r²SCAN", "starting_structure": "a calculated one from the Alexandria database"}, "values": {"unscreened_plasma_energy_of_free_electrons_eV": 4.76, "least_unscreened_plasma_energy_over_polarisations_eV": 3.87, "polarisation_of_plasmon_and_onset": "along c", "lowest_plasmon_eV": 13.69, "interband_onset_eV": null, "reflectance_percent": {"450 nm": 67, "550 nm": 65, "633 nm": 64, "650 nm": 63}, "permittivity_at_633_nm": {"ε1": -3.1, "ε2": 33}, "dip_in_reflectance": {"wavelength_nm": 720, "reflectance_percent": 61}, "interband_ε2": {"0.5 eV": 77, "0.75 eV": 51, "1 eV": 38, "1.25 eV": 34, "1.5 eV": 31, "2 eV": 32, "3 eV": 19, "5 eV": 5.0}, "plasmonic_quality_−ε1/ε2_at_633_nm": 0.09, "colour_CIELAB": {"L*": 84, "a*": 0, "b*": -2, "C*": 2}, "sunlight_absorbed_by_an_opaque_piece_percent": 33, "daylight_through_a_10_nm_film_percent": 13, "width_of_hyperbolic_range_eV": 0.0, "absorption_of_a_small_sphere_in_water_um2_per_um3": {"400 to 700 nm": 9.3, "700 to 1350 nm": 4.2}, "mean_interband_ε2_from_800_to_2500_nm": 43}, "ground_state": {"method": "r²SCAN", "program": "dft", "energy_above_hull_meV_per_atom": 47, "magnetic_order": "none"}, "notes_on_the_results": {"notes": ["The free electrons' plasma energy is 4.76 eV (4.8 along a, 3.9 along b and 5.4 along c). The plasmon is given for light polarised along c, where the crystal conducts best. With the transitions between bands, the lowest plasmon lies at 13.69 eV, where that polarisation's ε₁ rises through zero and ε₂, with the free electrons' part, is 0.14.", "For light polarised along c, the ε₂ of the transitions between bands is already over 1 at 0.3 eV, the lowest energy that is looked at, so no onset is given. A clear window, in which it stays under 1 just above the plasmon, is looked for only where the plasmon lies under 5 eV.", "At 633 nm, by axis, ε is 7.3 + 37i along a, −2.9 + 29i along b and −14 + 33i along c. Depending on the polarisation, it reflects 61% along a, 61% along b and 69% along c, a contrast of 9 points by the unrounded values.", "The absorption of a small sphere of it in water has no strong, clear peak between 0.5 and 5 eV, but rises to 79 μm² per μm³ by 5 eV. The sphere's plasmon needs ε₁ near −3.5 and a small ε₂.", "From 1.37 eV to 2.11 eV, ε₁ is negative for one polarisation and positive for another. But to count as hyperbolic it has to be larger in size than ε₂ in both, and no such range is 0.05 eV wide. Within that stretch it comes nearest at 1.86 eV, where ε is 11 + 33i along a, −2.2 + 29i along b and −12 + 35i along c."]}, "run_times": {"this_property": ["r²SCAN single point with independent-particle optics (14 atoms, 288 k-points, 144-point k-mesh for the optics, 167 bands, k·p interpolation between the k-points): 57 s on 16 vCPUs (AMD EPYC)."]}}